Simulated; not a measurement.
{"formula": "SrCaSn", "space_group": "Pnma", "property": "orbital make-up of the electronic states", "method": {"name": "r²SCAN, with Löwdin's projections of the states", "program": "our DFT code", "known_error": "In our tests on 61 crystals, our DFT code and VASP agreed within 0.05 eV on a centre and 1 point on a share nine times in ten, but another choice of orbitals often changes a share by 10 to 60% of itself, and typically moves a centre by 0.1 eV, or by 0.3 for an early metal's d and 0.7 for a metal's p."}, "notes": ["Our DFT code projects the states on free atoms' orbitals, made orthogonal by Löwdin's method, and our own script averages over energy, so counts and shares are approximate.", "A shell's centre is the mean energy of the middle 80% of its filled states, over all its element's atoms, and its marks are the means around their 10% and 90% points. Its count includes its share of the bonds, so a formally empty shell has one too.", "Energies are from the valence-band top, and states are counted down to −17 eV. A shell may have gaps between its marks, so its centre is a mean and needn't be a level. Weight in a distant band can pull a mark far out, and the centre too.", "The shares of the highest filled and the lowest empty state are means over any states that are degenerate with them. Those within 0.3 eV can differ, since a flatter band nearby can outweigh that state.", "The rest of the states lies in shells that aren't named, such as most elements' outer s, or in no orbital, as between the atoms. Most metals' empty p shells aren't projected on, so their neighbours' counts and shares take in part of that weight.", "The empty d shells of Sr and Ca are projected on for the shares, and not for the counts.", "The d shells of Sr and Ca are wide enough to take in part of the neighbours' states, so their weight in the filled states can be too high.", "These states are calculated without spin–orbit coupling, which would split Sn 5p."], "structure": {"cell": {"a": 8.455, "b": 5.17, "c": 9.608}, "sites": [["Sr", "4c", 0.0211, 0.25, 0.182], ["Ca", "4c", 0.1488, 0.25, 0.5714], ["Sn", "4c", 0.2653, 0.25, 0.8916]], "relaxed_in": "r²SCAN", "starting_structure": "a measured one from the Crystallography Open Database"}, "values": {"filled_shells": {"Sn 5s": {"electrons_per_atom": 1.7, "centre_eV": -6.52, "lower_mark_eV": -6.9, "upper_mark_eV": -5.4}, "Sn 5p": {"electrons_per_atom": 4.5, "centre_eV": -1.03, "lower_mark_eV": -2.2, "upper_mark_eV": -0.4}}, "shares_within_0.3_eV_of_the_valence_band_top_percent": {"Sn 5p": 65, "Ca 3d": 18, "Sr 4d": 13, "the rest": 3}, "shares_within_0.3_eV_of_the_conduction_band_bottom_percent": {"Sr 4d": 53, "Ca 3d": 24, "Sn 5p": 6, "the rest": 17}, "shares_of_the_highest_filled_state_percent": {"Sn 5p": 61, "Ca 3d": 28, "Sr 4d": 9, "the rest": 2}, "shares_of_the_lowest_empty_state_percent": {"Sr 4d": 55, "Ca 3d": 24, "Sn 5p": 2, "the rest": 19}}, "ground_state": {"method": "r²SCAN", "program": "our DFT code", "energy_above_hull_meV_per_atom": 0, "magnetic_order": "none"}, "notes_on_the_results": {"notes": ["The remaining notes are on the crystal's structure and ground state.", "At its size, the gap in r²SCAN is typically 20 to 40% too narrow, by our tests, and can be under half the real one."]}, "run_times": {"this_property": ["Our DFT code, r²SCAN single point with density of states, 2 runs (12 atoms, 72 k-points, 462-point k-mesh for the density of states): 20 to 29 s each on 16 vCPUs (AMD EPYC).", "Of these, the runs added for the analysis of the shells used 5.3 vCPU-minutes.", "Of these, the runs added for the analysis of the band edges used 7.7 vCPU-minutes."]}}